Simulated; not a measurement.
{"material": "amorphous AlSmO₃ on InGaAs₂", "family": "amorphous insulators on silicon, germanium and other cubic channels", "design": {"channel": "InGaAs2", "host": "Sm", "guest": "Al", "share": 0.5, "nitrogen": 0}, "what": "one cell of amorphous AlSmO₃", "formula": "Al21Sm21O63", "method": "Quenched from the melt with the learned potential PET-MAD, which also gave the vibrations, and relaxed with its cell in r²SCAN (our DFT code). The gap with vibrations is from one snapshot, so its difference from the gap at rest is noisy. A gap is at Γ. It passes over one filled level for every 20 anions, and up to as many empty ones that are spread over fewer than ten atoms. The optical permittivity is from r²SCAN in VASP.", "check_against_measurements": {"summary": "This method failed its check, against internal photoemission from one group on 12 channels and photoemission from seven groups on silicon. Between channels, a change in the insulator's conduction edge over the channel's valence edge was 0.68 eV off (root mean square), where 0.5 was allowed and predicting no change gives 0.70. A change of insulator was 0.69 eV off for electrons, against 0.64, and 0.87 for holes, against 0.92. Without silica, both were about twice as far off as predicting no change. Against internal photoemission, the conduction edges of insulators other than silica lay 0.5 eV too low on silicon, on average, and 0.5 eV too high on germanium. Barriers for holes were 0.7 eV too high on average, and Al₂O₃'s and HfO₂'s on silicon 0.9 to 2.3 eV too high. Nine of the alloy channels weren't compared, SiGe among them. The channel's gap, which the barrier for electrons subtracts, is unchecked, as are the density, the permittivity and the bonds.", "properties": {}}, "known_limit": "Where our DFT code holds a lanthanide's 4f shell in the core, it uses pslibrary's PAW files with an added f projector. That projector was set by agreement with VASP, so a repeat in VASP isn't wholly independent.", "caveats": ["The learned potential treated Sm as Y. DFT has Sm with its 4f shell in the core, so the edges leave out any 4f levels.", "By our own rule, a cell is partly crystallised if its cations' strongest Bragg peak is over half a perfect crystal's. Glassy ones have 0.15 to 0.4 of it, and some lie between.", "The hybrid's gaps of these glasses can miss those of real films by about 2 eV either way. Silica's is 9.9 eV against a measured 8.9 (Afanas'ev and Stesmans, 2000)."], "quench_ps": 13.8, "partly_crystallised": false, "density_g_cm3": 5.416, "optical_permittivity_zz": 3.394, "gap_ev": {"r2scan": 4.072, "hse06": 5.053, "dielectric_dependent_pbe0": 6.196, "dielectric_dependent_pbe0_with_vibrations": 5.873}, "cations": {"Al": {"anions_around": 4.333, "median_bond_angstrom": 1.786}, "Sm": {"anions_around": 6.333, "median_bond_angstrom": 2.364}}, "largest_force_left_ev_angstrom": 0.028, "structure_from_learned_potential": {"lattice_angstrom": [[11.201, 0.0, 0.0], [0.0, 11.201, 0.0], [0.0, 0.0, 11.201]], "sites_fractional": [["O", 0.7096, 0.8093, 0.1275], ["Al", 0.8425, 0.8242, 0.465], ["Sm", 0.7573, 0.1431, 0.2777], ["Sm", 0.3682, 0.2446, 0.369], ["Al", 0.1476, 0.4743, 0.4605], ["Al", 0.5676, 0.6521, 0.4185], ["O", 0.4197, 0.622, 0.941], ["O", 0.6552, 0.5875, 0.3063], ["O", 0.7891, 0.155, 0.7455], ["O", 0.9825, 0.9036, 0.4367], ["O", 0.6848, 0.1554, 0.4668], ["O", 0.9547, 0.8473, 0.0576], ["Sm", 0.9286, 0.79, 0.8617], ["Sm", 0.265, 0.9353, 0.9041], ["O", 0.1186, 0.2939, 0.9647], ["Sm", 0.2688, 0.0622, 0.5906], ["Al", 0.4392, 0.6652, 0.7859], ["Sm", 0.0272, 0.1399, 0.8283], ["Al", 0.818, 0.0107, 0.6786], ["Al", 0.2319, 0.0855, 0.1711], ["O", 0.5615, 0.1933, 0.8731], ["O", 0.2574, 0.3754, 0.5221], ["O", 0.6377, 0.4759, 0.0546], ["O", 0.2381, 0.8315, 0.0731], ["O", 0.2245, 0.4475, 0.7594], ["Al", 0.4708, 0.1458, 0.7562], ["Sm", 0.5901, 0.7428, 0.9955], ["O", 0.7276, 0.3707, 0.6052], ["O", 0.9172, 0.1025, 0.9875], ["Sm", 0.7167, 0.5903, 0.7169], ["O", 0.2053, 0.4896, 0.3156], ["O", 0.5483, 0.0156, 0.6909], ["Sm", 0.5087, 0.0666, 0.1249], ["O", 0.6828, 0.1437, 0.0967], ["O", 0.416, 0.2824, 0.6888], ["Sm", 0.093, 0.3907, 0.1788], ["O", 0.4825, 0.239, 0.2182], ["Al", 0.6686, 0.3097, 0.4725], ["Sm", 0.5772, 0.4196, 0.2297], ["O", 0.8719, 0.6698, 0.495], ["O", 0.3371, 0.9971, 0.2405], ["O", 0.415, 0.53, 0.1752], ["O", 0.9348, 0.6871, 0.2306], ["Sm", 0.5831, 0.9942, 0.4866], ["Al", 0.3447, 0.5203, 0.0337], ["O", 0.4154, 0.5901, 0.4174], ["O", 0.2691, 0.7322, 0.2919], ["O", 0.2977, 0.1034, 0.0252], ["O", 0.3653, 0.6363, 0.6506], ["Al", 0.0159, 0.0339, 0.3405], ["Sm", 0.461, 0.4737, 0.5895], ["O", 0.7382, 0.3519, 0.335], ["O", 0.5368, 0.5169, 0.7666], ["O", 0.9152, 0.4485, 0.1652], ["Sm", 0.8204, 0.5198, 0.0068], ["Al", 0.8052, 0.3127, 0.7287], ["O", 0.7631, 0.9206, 0.5624], ["Al", 0.8493, 0.8191, 0.1989], ["Sm", 0.0903, 0.6998, 0.1099], ["O", 0.5598, 0.9408, 0.9389], ["O", 0.8033, 0.9299, 0.8118], ["O", 0.4152, 0.0986, 0.479], ["Al", 0.9862, 0.6512, 0.6009], ["O", 0.0889, 0.0335, 0.1901], ["O", 0.1971, 0.8876, 0.5783], ["O", 0.8817, 0.9807, 0.2263], ["O", 0.0084, 0.4109, 0.4314], ["O", 0.9628, 0.313, 0.7256], ["O", 0.1397, 0.1013, 0.436], ["O", 0.0838, 0.9537, 0.8575], ["Al", 0.2636, 0.2601, 0.0188], ["Sm", 0.8483, 0.533, 0.3391], ["Al", 0.2623, 0.3248, 0.6771], ["Sm", 0.0594, 0.4601, 0.8347], ["O", 0.0022, 0.6168, 0.9538], ["O", 0.1623, 0.2053, 0.6713], ["O", 0.9876, 0.7953, 0.6644], ["O", 0.2301, 0.2449, 0.1873], ["O", 0.93, 0.1621, 0.3664], ["O", 0.5187, 0.3563, 0.4377], ["O", 0.6081, 0.0014, 0.2831], ["O", 0.7626, 0.6743, 0.9076], ["O", 0.1927, 0.5284, 0.0751], ["Al", 0.3268, 0.5846, 0.2874], ["Al", 0.6155, 0.8426, 0.2611], ["Al", 0.5233, 0.894, 0.7894], ["Sm", 0.0129, 0.2318, 0.5266], ["O", 0.7589, 0.8171, 0.3374], ["O", 0.3366, 0.0699, 0.7793], ["O", 0.9719, 0.0471, 0.6398], ["O", 0.5832, 0.747, 0.7782], ["O", 0.6152, 0.596, 0.5531], ["O", 0.3704, 0.3691, 0.987], ["Al", 0.3346, 0.843, 0.1972], ["Al", 0.0435, 0.9155, 0.5839], ["O", 0.7617, 0.4072, 0.8488], ["O", 0.3805, 0.8223, 0.8001], ["Al", 0.9667, 0.0007, 0.092], ["Sm", 0.7218, 0.077, 0.9217], ["Sm", 0.2866, 0.7309, 0.5112], ["Sm", 0.5557, 0.3841, 0.9032], ["O", 0.1255, 0.6141, 0.5303], ["O", 0.4854, 0.8215, 0.1611], ["O", 0.534, 0.8053, 0.4046], ["O", 0.9291, 0.5707, 0.7198]]}, "structure_after_r2scan": {"lattice_angstrom": [[11.69, 0.049, -0.208], [0.049, 10.847, -0.027], [-0.208, -0.027, 11.447]], "sites_fractional": [["O", 0.7148, 0.809, 0.1346], ["Al", 0.8449, 0.8199, 0.4767], ["Sm", 0.7546, 0.1488, 0.2708], ["Sm", 0.3724, 0.2245, 0.3445], ["Al", 0.1519, 0.4818, 0.4522], ["Al", 0.5525, 0.6532, 0.4141], ["O", 0.4479, 0.5968, 0.9268], ["O", 0.6289, 0.6215, 0.2876], ["O", 0.7635, 0.1445, 0.7274], ["O", 0.9697, 0.904, 0.4344], ["O", 0.7025, 0.1591, 0.4623], ["O", 0.9525, 0.8468, 0.067], ["Sm", 0.939, 0.7786, 0.8602], ["Sm", 0.2655, 0.9189, 0.9056], ["O", 0.1301, 0.292, 0.9582], ["Sm", 0.2677, 0.0777, 0.5928], ["Al", 0.4542, 0.6554, 0.7758], ["Sm", 0.0413, 0.1426, 0.8414], ["Al", 0.824, 0.0007, 0.683], ["Al", 0.2287, 0.0533, 0.1566], ["O", 0.5412, 0.1859, 0.8813], ["O", 0.2615, 0.3858, 0.5168], ["O", 0.6447, 0.4933, 0.0534], ["O", 0.2353, 0.879, 0.1032], ["O", 0.2492, 0.4686, 0.7555], ["Al", 0.4515, 0.1394, 0.7667], ["Sm", 0.611, 0.7218, 0.9927], ["O", 0.7495, 0.3734, 0.5968], ["O", 0.9211, 0.1115, 0.996], ["Sm", 0.7209, 0.5857, 0.7016], ["O", 0.193, 0.5011, 0.3047], ["O", 0.5236, 0.0115, 0.695], ["Sm", 0.5134, 0.0569, 0.1107], ["O", 0.6802, 0.1559, 0.0907], ["O", 0.3981, 0.2687, 0.6816], ["Sm", 0.0459, 0.3268, 0.2444], ["O", 0.4865, 0.2397, 0.2038], ["Al", 0.6747, 0.3171, 0.4685], ["Sm", 0.5689, 0.4286, 0.2195], ["O", 0.8708, 0.6585, 0.5128], ["O", 0.3459, 0.0143, 0.2514], ["O", 0.3984, 0.5385, 0.1662], ["O", 0.939, 0.6908, 0.2406], ["Sm", 0.586, 0.9981, 0.49], ["Al", 0.348, 0.5307, 0.0187], ["O", 0.4134, 0.5813, 0.4057], ["O", 0.2763, 0.7402, 0.2912], ["O", 0.2966, 0.0991, 0.0244], ["O", 0.3862, 0.6482, 0.6357], ["Al", 0.0062, 0.0336, 0.341], ["Sm", 0.4564, 0.4602, 0.5762], ["O", 0.7295, 0.3692, 0.3345], ["O", 0.5448, 0.5085, 0.7474], ["O", 0.9054, 0.4359, 0.1785], ["Sm", 0.8309, 0.4896, 0.9983], ["Al", 0.7971, 0.3011, 0.7283], ["O", 0.7622, 0.9128, 0.5686], ["Al", 0.8509, 0.8208, 0.2049], ["Sm", 0.0925, 0.7012, 0.1261], ["O", 0.5755, 0.9341, 0.9353], ["O", 0.8114, 0.9255, 0.8158], ["O", 0.4095, 0.083, 0.4756], ["Al", 0.9968, 0.6566, 0.6057], ["O", 0.0845, 0.0394, 0.2007], ["O", 0.1922, 0.8921, 0.5946], ["O", 0.8836, 0.9846, 0.2296], ["O", 0.0222, 0.4064, 0.4305], ["O", 0.9468, 0.3043, 0.7442], ["O", 0.1042, 0.0793, 0.466], ["O", 0.0827, 0.9369, 0.8718], ["Al", 0.2617, 0.2606, 0.0345], ["Sm", 0.8251, 0.5604, 0.336], ["Al", 0.2583, 0.3406, 0.671], ["Sm", 0.0997, 0.4799, 0.8618], ["O", 0.9915, 0.6067, 0.9817], ["O", 0.1507, 0.2306, 0.668], ["O", 0.9838, 0.8113, 0.6483], ["O", 0.2247, 0.2335, 0.1871], ["O", 0.9429, 0.1849, 0.3425], ["O", 0.526, 0.3401, 0.4329], ["O", 0.618, 0.9965, 0.2809], ["O", 0.7694, 0.6573, 0.8986], ["O", 0.2116, 0.5893, 0.0057], ["Al", 0.3202, 0.5833, 0.2828], ["Al", 0.6215, 0.8266, 0.2637], ["Al", 0.526, 0.8869, 0.7928], ["Sm", 0.9872, 0.2395, 0.5471], ["O", 0.7677, 0.8027, 0.344], ["O", 0.3184, 0.0694, 0.7873], ["O", 0.9653, 0.0515, 0.6497], ["O", 0.5904, 0.7416, 0.7679], ["O", 0.6183, 0.5814, 0.5315], ["O", 0.3634, 0.3691, 0.9953], ["Al", 0.3493, 0.8531, 0.2112], ["Al", 0.0456, 0.9357, 0.5716], ["O", 0.7413, 0.3845, 0.8442], ["O", 0.3951, 0.8085, 0.814], ["Al", 0.9657, 0.0038, 0.0988], ["Sm", 0.7214, 0.0813, 0.9157], ["Sm", 0.2839, 0.7428, 0.5086], ["Sm", 0.5466, 0.3907, 0.9041], ["O", 0.1251, 0.6209, 0.5281], ["O", 0.4875, 0.8277, 0.1599], ["O", 0.5321, 0.8114, 0.4026], ["O", 0.9656, 0.587, 0.7373]]}, "run_times": ["r²SCAN and HSE06 on the channel's crystal in our DFT code (8 atoms): 279 s on 16 vCPUs (AMD EPYC).", "melt, quench and vibrations of the glass with PET-MAD, 6 runs (105 atoms): 2,243 to 2,611 s each on 4 vCPUs (AMD EPYC).", "r²SCAN relaxation of the glass in our DFT code, 6 runs (105 atoms): 200 to 678 s each on 16 vCPUs (AMD EPYC, Intel Xeon).", "levels of the glass in our DFT code, once with HSE06 and twice with dielectric-dependent PBE0, 6 runs (105 atoms): 163 to 250 s each on 16 vCPUs (AMD EPYC).", "melt and quench of the insulator on the channel with PET-MAD, 10 runs (250 atoms): 831 to 1,536 s each on 16 vCPUs (AMD EPYC, Intel Xeon).", "r²SCAN relaxation of the stack in our DFT code, 10 runs (250 atoms): 314 to 713 s each on 16 vCPUs (AMD EPYC, Intel Xeon)."]}